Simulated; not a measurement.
{"material": "In₀.₁₈₇₅Al₀.₆₂₅Ga₀.₁₈₇₅As₀.₅P₀.₅/Ge on Ge(110)", "family": "junctions between semiconductors of different families", "design": {"substrate": "Ge", "face": "110", "first": "In0.1875Al0.625Ga0.1875As0.5P0.5", "second": "Ge"}, "junction": "In₀.₁₈₇₅Al₀.₆₂₅Ga₀.₁₈₇₅As₀.₅P₀.₅/Ge on Ge(110)", "substrate": "Ge", "face": "110", "method": "VASP. Each layer is strained to the substrate's lattice and relaxed in r²SCAN+rVV10. Its band edges are HSE06's, plus the shift that spin–orbit coupling gives the valence edge in r²SCAN. A superlattice of the two, relaxed in r²SCAN, lines them up. An alloy's conduction edge is the centre of its lowest unfolded valley. Its valence edge comes from the centre of its cell's three top levels, split again by the standard three-band formula, with its parents' calculated splitting under this strain and the cell's own strength of spin–orbit coupling.", "check_against_measurements": {"summary": "Against 14 measured junctions between families, the barrier for holes missed by 0.38 eV on average and by up to 0.75. Ten have germanium or its tin alloy as one side, six of them from one laboratory, and all ten steps came out too large in size. Only two join a III–V to a II–VI, and both came out about 0.2 eV too small. The other two, with silicon and copper chloride, came out 0.6 eV too small, and silicon-rich layers were left out of these rules after that was seen. Ten were measured on (001), where the offset depends on the interface's make-up, and all were calculated on (110). Barriers for electrons missed by 0.34 on average, their changes were no better than predicting none, and the gaps weren't scored.", "properties": {"barrier for holes": {"bar": "missed, with values 0.38 eV off on average against a bar of 0.34, though its error in a change is 0.17 where predicting no change has 0.49", "least_change_taken_as_resolved": "0.65 eV"}}, "failed": {"barrier for electrons": "an error in a change of 0.34 eV, against a bar of 0.17 and 0.33 for predicting no change"}}, "limits": "The atoms are at rest and the interfaces abrupt. Each layer is taken as coherent and uniform, whether or not it could be grown so. This method's gaps are mostly too small, by up to about 0.3 eV in cubic III–V compounds, 0.5 in cubic II–VI ones and 0.9 in ZnO, so it can close a narrow gap that is really open. Real interfaces between families mix and dope each other, which is left out. Against the centre of the top levels in cells of 256 atoms, in r²SCAN without spin–orbit coupling, an alloy's valence edge was mostly within 0.04 eV, but up to 0.12 too low in alloys of very unlike anions, whose highest, partly localised level lay up to 0.18 above it. The small cell also mixes the valleys, so the conduction edge can lie 0.3 eV above the cell's lowest level, and is then uncertain by about 0.1.", "definition": "A barrier is the step in energy that a carrier meets in passing from the first layer into the second, as the mean of the superlattice's two interfaces. For electrons it is the second layer's conduction edge less the first's, and for holes the first layer's valence edge less the second's.", "barriers_eV": {"HSE06": {"electrons": -0.082, "holes": -1.203}, "HSE06 with spin–orbit coupling": {"electrons": -0.082, "holes": -1.237}}, "alignment_as_calculated": "of type I, with both carriers in the second layer, though its smaller barrier is near enough to zero for the method's error to change the type", "first_layer": {"material": "In0.1875Al0.625Ga0.1875As0.5P0.5", "cell": "one special quasirandom structure of 32 atoms", "unstrained_a_by_Vegards_law_A": 5.639, "mean_strain_in_plane_percent": 0.2, "strain_along_growth_axis_percent": -0.19, "mean_tensile_stress_in_plane_GPa": 0.5, "mean_bond_lengths_A": {"Al–As": 2.453, "Al–P": 2.381, "Ga–As": 2.452, "Ga–P": 2.396, "In–As": 2.595, "In–P": 2.527}, "band_gap_eV": {"HSE06": 2.096, "HSE06 with spin–orbit coupling": 2.035}, "HSE06_valleys_above_conduction_edge_eV": {"X": [0.08, 0.04, 0.0], "Δ": [0.16, 0.15, 0.1], "Γ": [0.45], "L": [0.55, 0.53, 0.56, 0.56]}, "splitting_of_top_two_valence_bands_from_its_parents_under_this_strain_eV": 0.015, "small_cells_own_highest_level_above_the_valence_edge_eV": 0.032, "structure_before_relaxing": {"cell_A": [[7.99, 0.0, 0.0], [0.0, 11.3, 0.0], [0.0, 0.0, 7.965]], "symbols": ["Al", "As", "In", "P", "Ga", "As", "Al", "As", "Al", "P", "Ga", "P", "Ga", "As", "Al", "P", "Al", "P", "Al", "As", "In", "As", "Al", "As", "Al", "P", "Al", "P", "In", "P", "Al", "As"], "positions_A": [[0.0, 0.0, 0.996], [0.0, 1.412, 2.987], [1.998, 2.825, 2.987], [1.998, 4.238, 0.996], [0.0, 0.0, 4.978], [0.0, 1.412, 6.97], [1.998, 2.825, 6.97], [1.998, 4.238, 4.978], [0.0, 5.65, 0.996], [0.0, 7.062, 2.987], [1.998, 8.475, 2.987], [1.998, 9.888, 0.996], [0.0, 5.65, 4.978], [0.0, 7.062, 6.97], [1.998, 8.475, 6.97], [1.998, 9.888, 4.978], [3.995, 0.0, 0.996], [3.995, 1.412, 2.987], [5.993, 2.825, 2.987], [5.993, 4.238, 0.996], [3.995, 0.0, 4.978], [3.995, 1.412, 6.97], [5.993, 2.825, 6.97], [5.993, 4.238, 4.978], [3.995, 5.65, 0.996], [3.995, 7.062, 2.987], [5.993, 8.475, 2.987], [5.993, 9.888, 0.996], [3.995, 5.65, 4.978], [3.995, 7.062, 6.97], [5.993, 8.475, 6.97], [5.993, 9.888, 4.978]]}, "structure_after_relaxing": {"cell_A": [[7.99, 0.0, 0.0], [0.0, 11.3, 0.0], [0.0, 0.0, 7.96]], "symbols": ["Al", "As", "In", "P", "Ga", "As", "Al", "As", "Al", "P", "Ga", "P", "Ga", "As", "Al", "P", "Al", "P", "Al", "As", "In", "As", "Al", "As", "Al", "P", "Al", "P", "In", "P", "Al", "As"], "positions_A": [[-0.007, -0.123, 0.986], [-0.079, 1.28, 2.968], [2.012, 2.819, 2.905], [2.004, 4.373, 0.911], [0.034, -0.088, 4.994], [0.018, 1.364, 6.997], [1.969, 2.873, 7.043], [1.919, 4.262, 5.05], [0.036, 5.675, 1.027], [0.008, 7.07, 2.954], [1.964, 8.475, 2.955], [2.001, 9.885, 1.007], [-0.014, 5.721, 4.935], [-0.002, 7.091, 6.991], [2.009, 8.519, 6.994], [1.923, 9.781, 4.965], [4.009, -0.069, 1.023], [4.084, 1.385, 2.871], [5.98, 2.777, 2.948], [5.989, 4.293, 1.011], [3.967, -0.026, 4.95], [3.982, 1.477, 7.078], [6.025, 2.826, 6.998], [6.073, 4.177, 4.956], [3.959, 5.734, 0.983], [3.978, 7.172, 2.876], [6.014, 8.43, 2.904], [5.992, 9.866, 0.998], [4.015, 5.766, 4.984], [3.984, 7.195, 7.076], [5.968, 8.472, 7.045], [6.068, 9.75, 4.973]]}}, "second_layer": {"material": "Ge", "cell": "four atoms", "unstrained_a_by_Vegards_law_A": 5.65, "mean_strain_in_plane_percent": 0.0, "strain_along_growth_axis_percent": -0.0, "mean_tensile_stress_in_plane_GPa": -0.1, "mean_bond_lengths_A": {"Ge–Ge": 2.447}, "band_gap_eV": {"HSE06": 0.812, "HSE06 with spin–orbit coupling": 0.716}, "HSE06_valleys_above_conduction_edge_eV": {"L": [-0.0, -0.0, 0.0, 0.0], "Γ": [0.09], "Δ": [0.24, 0.24, 0.24], "X": [0.44, 0.44, 0.44]}, "r2SCAN_splitting_of_top_two_valence_bands_eV": 0.0, "structure_before_relaxing": {"cell_A": [[3.995, 0.0, 0.0], [0.0, 5.65, 0.0], [0.0, 0.0, 3.995]], "symbols": ["Ge", "Ge", "Ge", "Ge"], "positions_A": [[0.0, 0.0, 0.999], [0.0, 1.412, 2.996], [1.998, 2.825, 2.996], [1.998, 4.238, 0.999]]}, "structure_after_relaxing": {"cell_A": [[3.995, 0.0, 0.0], [0.0, 5.65, 0.0], [0.0, 0.0, 3.995]], "symbols": ["Ge", "Ge", "Ge", "Ge"], "positions_A": [[0.0, 0.0, 0.999], [0.0, 1.412, 2.996], [1.998, 2.825, 2.996], [1.998, 4.238, 0.999]]}}, "superlattice_before_relaxing": {"cell_A": [[7.99, 0.0, 0.0], [0.0, 11.3, 0.0], [0.0, 0.0, 31.9]], "symbols": ["Al", "As", "In", "P", "Ga", "As", "Al", "As", "Al", "P", "Ga", "P", "Ga", "As", "Al", "P", "Al", "P", "Al", "As", "In", "As", "Al", "As", "Al", "P", "Al", "P", "In", "P", "Al", "As", "Al", "As", "In", "P", "Ga", "As", "Al", "As", "Al", "P", "Ga", "P", "Ga", "As", "Al", "P", "Al", "P", "Al", "As", "In", "As", "Al", "As", "Al", "P", "Al", "P", "In", "P", "Al", "As", "Ge", "Ge", "Ge", "Ge", "Ge", "Ge", "Ge", "Ge", "Ge", "Ge", "Ge", "Ge", "Ge", "Ge", "Ge", "Ge", "Ge", "Ge", "Ge", "Ge", "Ge", "Ge", "Ge", "Ge", "Ge", "Ge", "Ge", "Ge", "Ge", "Ge", "Ge", "Ge", "Ge", "Ge", "Ge", "Ge", "Ge", "Ge", "Ge", "Ge", "Ge", "Ge", "Ge", "Ge", "Ge", "Ge", "Ge", "Ge", "Ge", "Ge", "Ge", "Ge", "Ge", "Ge", "Ge", "Ge", "Ge", "Ge", "Ge", "Ge", "Ge", "Ge", "Ge", "Ge"], "positions_A": [[7.984, 11.177, 0.986], [7.911, 1.28, 2.968], [2.012, 2.819, 2.905], [2.004, 4.373, 0.911], [0.034, 11.212, 4.994], [0.018, 1.364, 6.997], [1.969, 2.873, 7.043], [1.919, 4.262, 5.05], [0.036, 5.675, 1.027], [0.008, 7.07, 2.954], [1.964, 8.475, 2.955], [2.001, 9.885, 1.007], [7.976, 5.721, 4.935], [7.988, 7.091, 6.991], [2.009, 8.519, 6.994], [1.923, 9.781, 4.965], [4.009, 11.231, 1.023], [4.084, 1.385, 2.871], [5.98, 2.777, 2.948], [5.989, 4.293, 1.011], [3.967, 11.274, 4.95], [3.982, 1.477, 7.078], [6.025, 2.826, 6.998], [6.073, 4.177, 4.956], [3.959, 5.734, 0.983], [3.978, 7.172, 2.876], [6.014, 8.43, 2.904], [5.992, 9.866, 0.998], [4.015, 5.766, 4.984], [3.984, 7.195, 7.076], [5.968, 8.472, 7.045], [6.068, 9.75, 4.973], [7.984, 11.177, 8.946], [7.911, 1.28, 10.927], [2.012, 2.819, 10.865], [2.004, 4.373, 8.871], [0.034, 11.212, 12.954], [0.018, 1.364, 14.957], [1.969, 2.873, 15.002], [1.919, 4.262, 13.009], [0.036, 5.675, 8.987], [0.008, 7.07, 10.913], [1.964, 8.475, 10.915], [2.001, 9.885, 8.966], [7.976, 5.721, 12.895], [7.988, 7.091, 14.95], [2.009, 8.519, 14.954], [1.923, 9.781, 12.924], [4.009, 11.231, 8.983], [4.084, 1.385, 10.831], [5.98, 2.777, 10.907], [5.989, 4.293, 8.971], [3.967, 11.274, 12.909], [3.982, 1.477, 15.037], [6.025, 2.826, 14.957], [6.073, 4.177, 12.915], [3.959, 5.734, 8.943], [3.978, 7.172, 10.836], [6.014, 8.43, 10.864], [5.992, 9.866, 8.958], [4.015, 5.766, 12.944], [3.984, 7.195, 15.035], [5.968, 8.472, 15.005], [6.068, 9.75, 12.933], [7.99, 0.0, 16.918], [7.99, 1.412, 18.916], [1.998, 2.825, 18.916], [1.998, 4.238, 16.918], [7.99, 0.0, 20.913], [7.99, 1.412, 22.911], [1.998, 2.825, 22.911], [1.998, 4.238, 20.913], [7.99, 0.0, 24.908], [7.99, 1.412, 26.906], [1.998, 2.825, 26.906], [1.998, 4.238, 24.908], [7.99, 0.0, 28.903], [7.99, 1.412, 30.901], [1.998, 2.825, 30.901], [1.998, 4.238, 28.903], [7.99, 5.65, 16.918], [7.99, 7.062, 18.916], [1.998, 8.475, 18.916], [1.998, 9.888, 16.918], [7.99, 5.65, 20.913], [7.99, 7.062, 22.911], [1.998, 8.475, 22.911], [1.998, 9.888, 20.913], [7.99, 5.65, 24.908], [7.99, 7.062, 26.906], [1.998, 8.475, 26.906], [1.998, 9.888, 24.908], [7.99, 5.65, 28.903], [7.99, 7.062, 30.901], [1.998, 8.475, 30.901], [1.998, 9.888, 28.903], [3.995, 0.0, 16.918], [3.995, 1.412, 18.916], [5.993, 2.825, 18.916], [5.993, 4.238, 16.918], [3.995, 0.0, 20.913], [3.995, 1.412, 22.911], [5.993, 2.825, 22.911], [5.993, 4.238, 20.913], [3.995, 0.0, 24.908], [3.995, 1.412, 26.906], [5.993, 2.825, 26.906], [5.993, 4.238, 24.908], [3.995, 0.0, 28.903], [3.995, 1.412, 30.901], [5.993, 2.825, 30.901], [5.993, 4.238, 28.903], [3.995, 5.65, 16.918], [3.995, 7.062, 18.916], [5.993, 8.475, 18.916], [5.993, 9.888, 16.918], [3.995, 5.65, 20.913], [3.995, 7.062, 22.911], [5.993, 8.475, 22.911], [5.993, 9.888, 20.913], [3.995, 5.65, 24.908], [3.995, 7.062, 26.906], [5.993, 8.475, 26.906], [5.993, 9.888, 24.908], [3.995, 5.65, 28.903], [3.995, 7.062, 30.901], [5.993, 8.475, 30.901], [5.993, 9.888, 28.903]]}, "superlattice_after_relaxing": {"cell_A": [[7.99, 0.0, 0.0], [0.0, 11.3, 0.0], [0.0, 0.0, 31.9]], "symbols": ["Al", "As", "In", "P", "Ga", "As", "Al", "As", "Al", "P", "Ga", "P", "Ga", "As", "Al", "P", "Al", "P", "Al", "As", "In", "As", "Al", "As", "Al", "P", "Al", "P", "In", "P", "Al", "As", "Al", "As", "In", "P", "Ga", "As", "Al", "As", "Al", "P", "Ga", "P", "Ga", "As", "Al", "P", "Al", "P", "Al", "As", "In", "As", "Al", "As", "Al", "P", "Al", "P", "In", "P", "Al", "As", "Ge", "Ge", "Ge", "Ge", "Ge", "Ge", "Ge", "Ge", "Ge", "Ge", "Ge", "Ge", "Ge", "Ge", "Ge", "Ge", "Ge", "Ge", "Ge", "Ge", "Ge", "Ge", "Ge", "Ge", "Ge", "Ge", "Ge", "Ge", "Ge", "Ge", "Ge", "Ge", "Ge", "Ge", "Ge", "Ge", "Ge", "Ge", "Ge", "Ge", "Ge", "Ge", "Ge", "Ge", "Ge", "Ge", "Ge", "Ge", "Ge", "Ge", "Ge", "Ge", "Ge", "Ge", "Ge", "Ge", "Ge", "Ge", "Ge", "Ge", "Ge", "Ge", "Ge", "Ge"], "positions_A": [[7.981, 11.125, 0.962], [7.912, 1.168, 2.982], [2.003, 2.714, 2.88], [2.0, 4.283, 0.894], [0.036, 11.112, 5.001], [0.017, 1.274, 6.994], [1.969, 2.778, 7.02], [1.919, 4.165, 5.026], [0.036, 5.615, 1.02], [0.009, 6.968, 2.969], [1.959, 8.379, 2.953], [1.999, 9.819, 1.028], [7.977, 5.626, 4.939], [7.989, 6.999, 6.985], [2.011, 8.422, 6.976], [1.925, 9.688, 4.957], [4.013, 11.161, 0.988], [4.081, 1.288, 2.859], [5.985, 2.658, 2.949], [5.994, 4.207, 1.044], [3.968, 11.181, 4.941], [3.982, 1.385, 7.064], [6.024, 2.73, 6.977], [6.074, 4.083, 4.94], [3.961, 5.633, 1.006], [3.975, 7.081, 2.884], [6.017, 8.325, 2.882], [5.996, 9.787, 0.985], [4.016, 5.671, 4.985], [3.985, 7.102, 7.07], [5.968, 8.377, 7.019], [6.068, 9.655, 4.948], [7.984, 11.082, 8.932], [7.911, 1.179, 10.917], [2.014, 2.719, 10.837], [2.005, 4.275, 8.845], [0.031, 11.082, 12.929], [0.007, 1.299, 14.889], [1.958, 2.788, 14.971], [1.922, 4.17, 12.977], [0.037, 5.573, 8.966], [0.01, 6.972, 10.883], [1.967, 8.374, 10.863], [2.002, 9.795, 8.933], [7.974, 5.615, 12.859], [7.986, 7.008, 14.903], [2.011, 8.435, 14.895], [1.928, 9.668, 12.861], [4.009, 11.135, 8.964], [4.084, 1.282, 10.817], [5.978, 2.673, 10.869], [5.989, 4.195, 8.942], [3.975, 11.157, 12.893], [3.992, 1.429, 14.98], [6.034, 2.782, 14.925], [6.072, 4.082, 12.859], [3.96, 5.634, 8.926], [3.978, 7.072, 10.814], [6.013, 8.324, 10.815], [5.992, 9.773, 8.925], [4.021, 5.67, 12.929], [3.987, 7.105, 15.026], [5.967, 8.4, 14.979], [6.067, 9.626, 12.881], [7.992, 0.029, 16.99], [7.989, 1.541, 18.919], [2.003, 2.947, 18.951], [1.991, 4.286, 16.914], [7.989, 0.109, 20.914], [7.99, 1.515, 22.92], [1.996, 2.93, 22.939], [1.996, 4.343, 20.947], [7.99, 0.102, 24.918], [7.991, 1.519, 26.909], [1.996, 2.932, 26.924], [1.997, 4.347, 24.931], [7.996, 0.134, 28.917], [7.996, 1.442, 30.983], [2.001, 2.879, 30.884], [1.997, 4.346, 28.921], [7.992, 5.689, 16.979], [7.988, 7.185, 18.921], [2.001, 8.589, 18.924], [1.995, 9.924, 16.874], [7.989, 5.757, 20.917], [7.989, 7.168, 22.92], [1.996, 8.582, 22.932], [1.997, 9.993, 20.929], [7.989, 5.758, 24.92], [7.988, 7.163, 26.924], [1.997, 8.577, 26.95], [1.997, 9.987, 24.941], [7.992, 5.767, 28.93], [7.99, 7.119, 30.97], [2.004, 8.533, 30.917], [1.997, 10.01, 28.948], [3.991, 0.038, 17.004], [3.994, 1.528, 18.942], [5.985, 2.951, 18.928], [5.998, 4.287, 16.876], [3.995, 0.105, 20.932], [3.994, 1.517, 22.928], [5.993, 2.929, 22.934], [5.992, 4.341, 20.935], [3.995, 0.102, 24.922], [3.995, 1.521, 26.909], [5.994, 2.934, 26.932], [5.993, 4.344, 24.931], [3.99, 0.129, 28.909], [3.988, 1.43, 30.972], [5.988, 2.847, 30.888], [5.994, 4.344, 28.94], [3.991, 5.711, 16.95], [3.996, 7.171, 18.923], [5.987, 8.594, 18.944], [5.993, 9.933, 16.905], [3.994, 5.753, 20.921], [3.995, 7.17, 22.917], [5.993, 8.582, 22.939], [5.992, 9.994, 20.943], [3.995, 5.759, 24.915], [3.997, 7.165, 26.915], [5.993, 8.582, 26.947], [5.993, 9.989, 24.94], [3.994, 5.762, 28.912], [3.998, 7.11, 30.945], [5.99, 8.523, 30.882], [5.994, 10.02, 28.938]]}, "run_times": ["r²SCAN+rVV10 relaxation of a strained layer in VASP, 2 runs (4 to 32 atoms): 65 to 1,060 s each on 16 vCPUs (AMD EPYC, Intel Xeon).", "r²SCAN and HSE06 levels of a strained layer in VASP, 2 runs (4 to 32 atoms): 246 to 907 s each on 16 vCPUs (AMD EPYC, Intel Xeon).", "r²SCAN levels of a strained layer, without and with spin–orbit coupling, in VASP, 2 runs (4 to 32 atoms): 62 to 690 s each on 16 vCPUs (AMD EPYC, Intel Xeon).", "r²SCAN relaxation of the superlattice in VASP (128 atoms): 1,843 s on 60 vCPUs (AMD EPYC)."]}